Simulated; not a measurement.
{"formula": "C15H7FO2", "space_group": "P-1", "property": "effective masses", "method": {"name": "r²SCAN+rVV10 without spin–orbit coupling or phonons, as the bare bands' conductivity masses, averaged over each edge's carriers at 300 K", "program": "The DFT code and BoltzTraP2 26.3.1"}, "notes": ["A carrier's mass is the harmonic mean over directions.", "The distance to the next band is the least at one k-point, among the states within 0.1 eV of the edge.", "A density-of-states mass gives the effective density of states at 300 K, and can lie under the conductivity mass where a band isn't parabolic.", "Values are capped at 50 mₑ. A heavier mass is only rough, and the interpolation's noise can make it far too light.", "Coordinates of k are in the reciprocal axes of the conventional cell.", "The remaining notes are on the crystal's structure and ground state.", "In a crystal of molecules, the gap in r²SCAN+rVV10 was typically 35 to 45% narrower than by G₀W₀ in our tests."], "values": {"electron_mass_mₑ": 31, "electron_masses_by_direction_mₑ": {"at 15° from [10−1]": 20, "at 10° from the normal to the ac plane": 35, "at 23° from a": "over 50"}, "electron_density_of_states_mass_mₑ": 13, "effective_density_of_conduction_states_at_300_K_per_cm3": 1.2e+21, "conduction_bottom_at": "near k = (0.24, 0.25, −0.01)", "distance_to_the_next_conduction_band_eV": 0.15, "hole_mass_mₑ": 11, "hole_masses_by_direction_mₑ": {"along a": 4.3, "at 6° from c": 24, "at 6° from the normal to the ac plane": "over 50"}, "hole_density_of_states_mass_mₑ": 8.2, "effective_density_of_valence_states_at_300_K_per_cm3": 5.8e+20, "valence_top_at": "zone-boundary point k = (0.5, 0, −0.5)", "distance_to_the_next_valence_band_eV": 0.27}, "structure": {"cell": {"a": 6.992, "b": 9.074, "c": 9.312, "alpha": 67.53, "beta": 88.64, "gamma": 67}, "sites": [["C", "2i", 0.1376, 0.131, 0.2721], ["C", "2i", 0.1534, 0.2385, 0.1209], ["C", "2i", 0.1697, 0.9586, 0.3114], ["C", "2i", 0.2001, 0.1687, 0.009], ["C", "2i", 0.2175, 0.8866, 0.2], ["C", "2i", 0.2252, 0.3904, 0.7398], ["C", "2i", 0.2301, 0.9949, 0.0532], ["C", "2i", 0.2329, 0.2304, 0.8435], ["C", "2i", 0.2644, 0.4117, 0.5869], ["C", "2i", 0.2812, 0.0907, 0.7943], ["C", "2i", 0.2819, 0.9383, 0.9282], ["C", "2i", 0.3048, 0.6548, 0.1132], ["C", "2i", 0.3101, 0.2758, 0.5383], ["C", "2i", 0.319, 0.1135, 0.6422], ["C", "2i", 0.3205, 0.7699, 0.9586], ["H", "2i", 0.1009, 0.1809, 0.3626], ["H", "2i", 0.1353, 0.3701, 0.0973], ["H", "2i", 0.1907, 0.4972, 0.7764], ["H", "2i", 0.2587, 0.536, 0.5039], ["H", "2i", 0.3388, 0.2988, 0.4183], ["H", "2i", 0.3555, 0.0067, 0.6052], ["H", "2i", 0.3678, 0.7097, 0.8758], ["O", "2i", 0.2509, 0.7195, 0.2304], ["O", "2i", 0.3342, 0.5031, 0.1523], ["F", "2i", 0.1592, 0.8583, 0.4585]], "relaxed_in": "r²SCAN+rVV10", "starting_structure": "a measured one from the Crystallography Open Database"}, "ground_state": {"method": "r²SCAN+rVV10", "program": "dft", "energy_above_hull_meV_per_atom": 262, "magnetic_order": "none"}, "notes_on_the_results": {"notes": ["Electrons, whose edge lies at a point near k = (0.24, 0.25, −0.01): 19.6 mₑ at 15° from [10−1], 34.7 at 10° from the normal to the ac plane and 59 at 23° from a, with a harmonic mean of 31.0. Their density-of-states mass, with all bands and valleys, is 13.3 mₑ. At the edge's own wavevector, the next band lies 0.24 eV higher. Among the states within 0.1 eV of the edge, that vertical distance falls to about 0.15 eV.", "Holes, whose edge lies at the zone-boundary point k = (0.5, 0, −0.5): 4.31 mₑ along a, 24.0 at 6° from c and 150 at 6° from the normal to the ac plane, with a harmonic mean of 10.7. Their density-of-states mass, with all bands and valleys, is 8.16 mₑ. At the edge's own wavevector, the next band lies 0.55 eV lower. Among the states within 0.1 eV of the edge, that vertical distance falls to about 0.27 eV.", "The remaining notes are on the crystal's structure and ground state.", "Its volume ends 6% smaller than in the measured structure from which it began. The calculation leaves out thermal and zero-point expansion."], "on_the_method": {"known_error": "We have no test on crystals of molecules or on bands as narrow as its electrons' and holes', whose masses depend strongly on the functional, and whose real carriers often hop as small polarons."}}, "run_times": {"this_property": ["r²SCAN+rVV10 single point with band energies, 5 runs (50 atoms, 24 k-points): from 6 s (bands at 1 k-point) to 34 s (bands at 320 k-points) on 16 vCPUs (AMD EPYC), summing to 1.9 min.", "BoltzTraP2, band interpolation and Boltzmann transport (50 atoms, 4 bands, 314 irreducible k-points): 3 s on 4 vCPUs (AMD EPYC).", "Together these used 30 vCPU-minutes."]}}